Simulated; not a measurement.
{"formula": "YPaGe2O8", "space_group": "I-4m2", "property": "refractive index and optical absorption", "method": {"name": "r²SCAN with spin–orbit coupling, by independent particles, with the shift that would give HSE06's gap without the coupling, and without excitons, local fields or phonons", "program": "our DFT code", "known_error": "In our tests it missed 15 measured gaps of compounds of Tl, Pb or Bi by 0.4 eV on average, mostly too low, and eight refractive indices were 4% too high."}, "notes": ["Each transition is smeared by 0.1 eV, which limits how well an onset is placed.", "r²SCAN misplaces the f levels of Pa, so the transitions from or to them are unreliable.", "The remaining notes are on the crystal's structure and ground state.", "Few compounds of Pa have been made, so a missing competing phase is likelier than usual.", "Where empty 5f levels set the gap, that in r²SCAN can be far narrower than a hybrid functional's, and we haven't tested it against measurement.", "With spin–orbit coupling a gap in r²SCAN is usually too narrow, so it needn't be nearer the real one than the gap without."], "structure": {"cell": {"a": 7.022, "c": 6.416}, "sites": [["Y", "2a", 0, 0, 0], ["Pa", "2c", 0, 0.5, 0.25], ["Ge", "2b", 0, 0, 0.5], ["Ge", "2d", 0, 0.5, 0.75], ["O", "8i", 0.1881, 0, 0.6792], ["O", "8i", 0.3183, 0, 0.0632]], "relaxed_in": "r²SCAN", "starting_structure": "a calculated one from the Alexandria database"}, "values": {"refractive_index_at_long_wavelengths": 1.92, "electronic_permittivity": 3.68, "refractive_index_at_589_nm": 1.96, "refractive_index_at_589_nm_by_polarisation": {"across c": 1.93, "along c": 2.01}, "birefringence_at_long_wavelengths": 0.08, "birefringence_at_589_nm": 0.086, "abbe_number": 34, "onset_of_direct_absorption_at_1_per_μm_eV": 4.72, "onset_above_band_gap_eV": 0.04, "onset_of_direct_absorption_at_10_per_μm_eV": 4.88, "direct_absorption_at_589_nm_per_μm": 0, "efficiency_of_an_ideal_solar_cell_0.5_μm_thick_by_direct_absorption_percent": 0.0}, "ground_state": {"method": "r²SCAN", "program": "our DFT code", "energy_above_hull_meV_per_atom": 23, "magnetic_order": "none"}, "repeats": [{"of": "an absorption spectrum with spin–orbit coupling", "report": ["Optical spectrum by independent particles, in VASP with r²SCAN and spin–orbit coupling, on the structure that r²SCAN relaxed in our DFT code, without excitons, local fields or phonons. It takes from our DFT code what the highest bands add to ε₁. Our own scripts give it the same shift.", "At our DFT code's k-points, r²SCAN's band gap with the coupling is 3.18 eV and its least direct gap 3.22 eV, against 3.25 and 3.30 eV in our DFT code.", "It gives: band gap, 4.60 eV; excess of the least direct gap over the band gap, 0.03 eV; refractive index at 589 nm, 1.97; birefringence at 589 nm, 0.086; electronic permittivity by independent particles, 3.72; Abbe number, 33.2; long-wave birefringence by independent particles, 0.080.", "Above the gap VASP's k-mesh is too coarse for these to count: photon energy at which absorption reaches 1 per μm, 4.72 eV; height of the onset of absorption above the band gap, 0.11 eV; spread of the onset of absorption between polarisations, 0.01 eV; absorption coefficient at 589 nm, 0.00 per μm; limiting solar efficiency of a film 500 nm thick, 0.0%.", "The gap in HSE06, which sets the shift, wasn't repeated, and nor was the spectrum above the gap, for which VASP's k-mesh is too coarse."]}], "notes_on_the_results": {"notes": ["Every transition is moved up by 1.41 eV, which without the coupling would make the least direct gap 5.01 eV, as in HSE06. The coupling narrows r²SCAN's least direct gap by 0.30 eV, to 3.30 eV, which the shift makes 4.71 eV. It narrows r²SCAN's band gap by 0.33 eV, and the same change turns the 5.01 eV in HSE06 into 4.68 eV.", "The polarisations' onsets lie close together: their spread, from where one reaches 1 per μm to where all do, is 0.01 eV.", "Up to 12 eV, the mean ε₂, smoothed by 0.1 eV, has peaks of 2.6 at 5.9 eV and 4.4 at 10.5 eV.", "Without the coupling, by the same functional and shift, absorption would reach 1 per μm at 5.01 eV, which is at its band gap of 5.01 eV; the index at 589 nm would be 1.96; the Abbe number would be 33.9; a film's efficiency would be 0.0%."]}, "run_times": {"this_property": ["Our DFT code, r²SCAN single point (12 atoms, 4×4×4 k-mesh): 12 s on 4 vCPUs (Intel Xeon).", "Our DFT code, HSE06 single point with band energies (12 atoms, 32 k-points, bands at 1 k-point): 12 s on 16 vCPUs (AMD EPYC).", "Our DFT code, r²SCAN+SOC single point with band energies (12 atoms, 4×4×4 k-mesh, with a search for the band edges over many further k-points): 5 s on 16 vCPUs (AMD EPYC).", "Our DFT code, r²SCAN+SOC single point with independent-particle optics (12 atoms, 5×5×5 k-mesh, 25×25×25 k-mesh for the optics, 106 empty bands): 36 min on 32 vCPUs (Intel Xeon).", "Our DFT code, r²SCAN single point with independent-particle optics (12 atoms, 5×5×5 k-mesh, 25×25×25 k-mesh for the optics, 103 bands): 2.6 min on 16 vCPUs (AMD EPYC).", "Our DFT code, r²SCAN single point with independent-particle optics (12 atoms, 5×5×5 k-mesh, 103 bands, k·p interpolation between the k-points): 63 s on 4 vCPUs (Intel Xeon).", "Together these used 20 vCPU-hours."]}}